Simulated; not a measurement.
{"formula": "NaAg2SnCl8", "space_group": "P2/m", "property": "refractive index and optical absorption", "method": {"name": "r²SCAN+rVV10 by independent particles, moved to HSE06's gap, without excitons, local fields, phonons or spin–orbit coupling", "program": "dft", "known_error": "We have no test on magnets, and in our tests on 54 other crystals with direct gaps over 1.2 eV, it missed the refractive index measured below the gap by 3% on average."}, "notes": ["In a magnet one shift for all transitions is crude, and those within an ion's own shell, which colour many such crystals, are missing.", "The onsets share the error of HSE06's gap. We have no test on such magnets, and in our tests on 44 magnetic insulators of 3d metals HSE06 missed the measured gap by 0.7 eV on average.", "The remaining notes are on the crystal's structure and ground state.", "r²SCAN+rVV10 can choose the wrong magnetic order, or give one to a crystal that really has none."], "caution": "Some of these results are doubtful; see the notes after them.", "values": {"refractive_index_at_long_wavelengths": 3.02, "electronic_permittivity": 9.1, "refractive_index_at_589_nm": 1.95, "refractive_index_at_589_nm_by_polarisation": {"along b": 1.84, "nearly perpendicular to the bc plane": 2.04, "at 10° from c": 2.04}, "birefringence_at_long_wavelengths": 2.321, "birefringence_at_589_nm": 0.193, "abbe_number": null, "onset_of_direct_absorption_at_1_per_μm_eV": 0.5, "onset_above_band_gap_eV": 0.13, "onset_of_direct_absorption_at_10_per_μm_eV": 0.5, "direct_absorption_at_589_nm_per_μm": 11, "efficiency_of_an_ideal_solar_cell_0.5_μm_thick_by_direct_absorption_percent": 5.5}, "structure": {"cell": {"a": 6.031, "b": 7.757, "c": 6.354, "beta": 95.45}, "sites": [["Na", "1a", 0, 0, 0], ["Ag", "2l", 0.5, 0.2403, 0.5], ["Sn", "1b", 0, 0.5, 0], ["Cl", "2m", 0.2478, 0, 0.3687], ["Cl", "2n", 0.2619, 0.5, 0.3413], ["Cl", "4o", 0.225, 0.2786, 0.8553]], "relaxed_in": "r²SCAN+rVV10", "starting_structure": "a calculated one from the Alexandria database"}, "ground_state": {"method": "r²SCAN+rVV10", "program": "dft", "energy_above_hull_meV_per_atom": 41, "magnetic_order": "antiferromagnetic", "kind_of_order_is_decided_in_this_method": false}, "notes_on_the_results": {"notes": ["Every transition is moved up by 0.20 eV, which makes the least direct gap 0.50 eV, as in HSE06. The band gap in HSE06 is 0.37 eV, and without phonons nothing is absorbed between the two.", "The transition across r²SCAN+rVV10's least direct gap is weak: its Kane energy 2|p|²/m is 0.05 eV, as a mean over polarisations. No transition at that point up to 3.0 eV higher has a mean Kane energy of 1 eV. But absorption is strong just above that gap, so the transition across the least direct gap doesn't describe the edge.", "Some polarisation reaches 1 per μm at 0.50 eV, and at 0.64 eV all of them do, a spread of 0.14 eV. The first polarisation lies along b and the last at 24° from c, 90° apart.", "Up to 7 eV, the mean ε₂, smoothed by 0.1 eV, has peaks of 15 at 0.5 eV, 2.2 at 2.0 eV, 2.2 at 3.4 eV and 0.69 at 5.3 eV.", "Light of 589 nm lies above the direct gap, so the index there is the real part of a complex one, which we haven't tested and which can change fast with the wavelength. The mean index doesn't rise from 656 nm to 486, where it is 2.30 and 1.93, so it has no Abbe number.", "Sunlight (AM1.5G) offers 67.3 mA/cm² above the band gap of 0.37 eV, of which a film 500 nm thick on a mirror, with no reflection at its front, absorbs 49.1 by direct transitions. With only the radiative loss of a perfect absorber with that gap, a film's efficiency would be 5.5%.", "Where absorption is strong near so narrow a direct gap, a small error in that gap changes the index greatly, even at long wavelengths. So the index, the permittivity and any birefringence may be far off.", "The remaining notes are on the crystal's structure and ground state.", "The crystal's strongest bonds, judged by their lengths, formed layers before its relaxation, and now form a three-dimensional network.", "The magnetic order is undecided, since the lowest states are too close to rank with confidence.", "In r²SCAN+rVV10, a gap as narrow as this crystal's is often half the real one, or less."]}, "run_times": {"this_property": ["HSE06 single point with band energies, 2 runs (24 atoms, 18 k-points, spin-polarised): 66 s (bands at 9 k-points) and 97 s (bands at 11 k-points) on 32 vCPUs (Intel Xeon).", "PBEsol+U single point (24 atoms, 4 k-points, spin-polarised): 12 s on 4 vCPUs (Intel Xeon).", "HSE06 single point (24 atoms, 18 k-points, spin-polarised): 52 s on 32 vCPUs (Intel Xeon).", "r²SCAN+rVV10 single point with independent-particle optics (24 atoms, 144 k-points, 72-point k-mesh for the optics, 225 bands, k·p interpolation between the k-points, spin-polarised): 1.9 min on 16 vCPUs (Intel Xeon).", "r²SCAN+rVV10 single point with independent-particle optics (24 atoms, 144 k-points, 1 k-point for the optics, 30 empty bands, spin-polarised): 32 s on 16 vCPUs (AMD EPYC).", "Together these used 2.6 vCPU-hours."]}}